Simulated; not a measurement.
{"material": "amorphous Al₆₇Li₃₃ oxide", "family": "silicate glasses and oxynitrides", "design": {"base": "Al", "second": "Li", "second_percent": 33, "third": null, "third_percent": 0, "fourth": null, "fourth_percent": 0, "nitrogen": 0}, "nominal_atomic_percent": {"Al": 30.88, "Li": 15.21, "O": 53.92}, "method": "One cell of this glass, which learned potentials quenched from the melt and DFT then relaxed. One cell's values scatter about the glass's. Springs kept the hot anions from pairing. So fast a quench leaves more disorder than a real glass has, and the composition may really crystallise or unmix. VASP then calculated the cells in r²SCAN+rVV10 at one k-point, without spin. A cell counts as relaxed if no force is over 0.15 eV/Å. A learned potential proposes how the ions follow a strain or a field, and directions in which it slides are pinned. That can leave one cell's modulus a fifth too high. The moduli are Voigt's averages, an upper bound. Neighbours are counted within 1.32 times the cation's usual distance to its three nearest anions, and their means are over the cations. The mean bond length averages each kind of bond's median. The formation energy is from the elements' crystals and molecules, whose runs had their own cutoff and k-meshes, with no correction. The electrons' responses are plain r²SCAN's. The spectrum is of independent electrons on a finer mesh, with the empty bands raised by HSE06's shift. Tauc's line is fitted where α is 30,000 to 200,000 per cm, and no gap is given where it ends well below the cells' lowest transitions. The index is at 633 nm, from ε∞ in a finite field, with that spectrum's dispersion.", "check_against_measurements": {"summary": "Against measurements on dense films and bulk glasses of oxides and oxynitrides, this method's mean error, and its root-mean-square error in a change, were: density 1% low and 5% (45 cases); Young's modulus 18% low and 21% (29 cases); index 1% high and 3% (34 cases); dielectric constant κ 3% low and 37% (76 cases); Tauc gap 13% low and 23% (31 cases, and 1 with no value). Over amorphous materials of all sorts, they were 1% high and 2% for 50 bond lengths, and 1% high and 13% for 53 coordination numbers. No formation energy or thermal conductivity was compared.", "properties": {"density": {"bar": "met", "least_change_taken_as_resolved": "12%"}, "Young's modulus": {"bar": "missed, with an error in a change of 21% (23% among films), against a bar of 11% and 64% for predicting no change", "least_change_taken_as_resolved": "26%"}, "refractive index": {"bar": "missed, with an error in a change of 4.1% among films, against a bar of 3.5% and 19% for predicting no change", "least_change_taken_as_resolved": "7%"}, "dielectric constant κ": {"bar": "missed, with an error in a change of 37% (45% among films), against a bar of 15% and 90% for predicting no change", "least_change_taken_as_resolved": "45%"}, "Tauc gap": {"bar": "missed, with an error in a change of 23%, against a bar of 9% and 39% for predicting no change", "least_change_taken_as_resolved": "26%"}, "mean bond length": {"bar": "missed, with an error in a change of 2.7% among films, against a bar of 2% and 22% for predicting no change", "least_change_taken_as_resolved": "4%"}, "mean coordination number": {"bar": "missed, with an error in a change of 13% (15% among films), against a bar of 10% and 69% for predicting no change", "least_change_taken_as_resolved": "17%"}}}, "atoms_in_the_cell": {"Al": 31, "Li": 15, "O": 54}, "density_g_per_cm3": 2.741, "youngs_modulus_gpa": 122.96, "mean_coordination": 4.152, "mean_bond_length_angstrom": 1.851, "formation_energy_ev_per_atom": -3.022, "static_dielectric_constant": 8.251, "refractive_index": 1.632, "tauc_gap_ev": 5.666, "bulk_modulus_gpa": 95.85, "shear_modulus_gpa": 47.8, "electronic_dielectric_constant": 2.624, "hse06_gap_between_levels_at_gamma_ev": 5.577, "failures": [], "structure_from_the_learned_potential": {"cubic_cell_side_angstrom": 10.295, "positions_angstrom": {"Al": [[5.97, 7.176, 7.854], [4.938, 4.306, 0.302], [5.417, 3.042, 5.155], [0.067, 9.858, 9.909], [4.214, 1.516, 7.624], [2.205, 1.207, 9.626], [2.541, 2.027, 5.052], [7.201, 1.475, 8.676], [6.013, 0.334, 3.754], [4.219, 5.309, 3.128], [4.395, 5.877, 5.896], [8.958, 6.412, 7.003], [6.551, 3.951, 7.886], [7.866, 0.581, 1.288], [3.241, 2.667, 2.006], [0.927, 5.065, 6.135], [2.101, 8.019, 0.943], [3.684, 9.193, 8.211], [4.57, 7.969, 3.079], [7.983, 9.337, 6.44], [1.365, 4.324, 3.627], [7.584, 5.886, 9.941], [8.166, 3.982, 5.032], [0.511, 10.154, 4.765], [0.373, 7.289, 3.592], [1.044, 7.641, 8.347], [2.605, 4.178, 8.171], [9.53, 2.124, 3.255], [5.101, 9.164, 5.643], [7.585, 6.286, 2.87], [9.57, 4.007, 8.738]], "Li": [[1.688, 0.534, 2.197], [1.06, 2.095, 7.317], [8.949, 4.197, 1.62], [0.514, 2.926, 0.985], [0.635, 9.995, 7.298], [5.331, 7.822, 0.313], [0.664, 5.761, 0.562], [5.07, 1.191, 0.167], [7.577, 8.672, 3.59], [8.719, 1.462, 6.352], [6.676, 3.045, 2.465], [8.006, 8.958, 9.271], [3.487, 6.452, 9.288], [2.017, 7.746, 5.778], [9.246, 7.862, 1.488]], "O": [[7.686, 7.632, 6.863], [2.159, 8.718, 7.535], [3.758, 6.735, 4.1], [7.597, 4.651, 3.518], [9.234, 5.031, 5.94], [3.589, 4.654, 9.517], [4.561, 7.853, 8.822], [0.597, 0.935, 8.904], [3.755, 8.073, 1.532], [2.851, 5.369, 6.789], [5.905, 2.027, 3.868], [0.43, 6.691, 6.995], [6.811, 3.521, 6.117], [4.068, 2.269, 5.979], [6.884, 7.375, 9.408], [4.781, 4.59, 4.665], [8.378, 2.135, 1.92], [1.174, 8.598, 4.4], [2.917, 1.696, 3.397], [8.6, 5.518, 8.489], [0.998, 5.845, 4.427], [2.751, 2.401, 8.232], [5.68, 2.334, 8.204], [8.924, 2.439, 4.84], [0.148, 3.548, 2.722], [5.125, 5.4, 1.654], [6.471, 4.502, 9.677], [6.931, 10.035, 2.469], [5.645, 5.465, 7.331], [1.532, 0.854, 5.854], [1.807, 6.988, 9.772], [4.99, 7.567, 6.275], [4.769, 2.76, 1.155], [9.015, 9.707, 0.671], [4.574, 9.521, 3.998], [7.662, 0.096, 7.767], [8.909, 7.367, 3.485], [4.513, 10.142, 6.943], [2.819, 4.325, 2.622], [1.597, 3.542, 5.198], [8.23, 6.094, 1.224], [9.5, 9.912, 5.907], [10.043, 4.2, 0.052], [0.842, 7.234, 1.895], [9.956, 8.603, 8.756], [0.796, 4.08, 7.759], [8.244, 2.88, 8.269], [3.732, 0.382, 9.205], [6.233, 7.389, 3.103], [0.151, 0.659, 3.268], [6.743, 9.737, 5.214], [2.102, 2.034, 0.843], [6.836, 0.894, 10.229], [1.609, 9.664, 0.464]]}}, "structure_relaxed_by_dft": {"cubic_cell_side_angstrom": 10.302, "positions_angstrom": {"Al": [[5.97, 7.175, 7.857], [4.942, 4.307, 0.299], [5.421, 3.048, 5.16], [0.068, 9.873, 9.91], [4.216, 1.523, 7.628], [2.207, 1.22, 9.627], [2.547, 2.026, 5.057], [7.196, 1.473, 8.688], [6.024, 0.337, 3.764], [4.226, 5.313, 3.132], [4.397, 5.886, 5.899], [8.961, 6.409, 7.003], [6.557, 3.956, 7.888], [7.87, 0.582, 1.29], [3.237, 2.673, 2.008], [0.923, 5.068, 6.14], [2.106, 8.031, 0.944], [3.686, 9.204, 8.219], [4.579, 7.981, 3.082], [7.991, 9.343, 6.451], [1.369, 4.327, 3.634], [7.592, 5.875, 9.944], [8.173, 3.984, 5.034], [0.508, 10.164, 4.772], [0.38, 7.292, 3.6], [1.045, 7.644, 8.35], [2.602, 4.184, 8.17], [9.541, 2.129, 3.257], [5.099, 9.174, 5.652], [7.587, 6.288, 2.872], [9.573, 4.0, 8.734]], "Li": [[1.697, 0.532, 2.199], [1.05, 2.101, 7.313], [8.954, 4.21, 1.63], [0.49, 2.908, 0.977], [0.647, 10.005, 7.296], [5.347, 7.831, 0.316], [0.677, 5.757, 0.568], [5.059, 1.177, 0.182], [7.595, 8.673, 3.606], [8.697, 1.481, 6.371], [6.681, 3.052, 2.457], [8.009, 8.951, 9.287], [3.502, 6.459, 9.308], [2.037, 7.73, 5.777], [9.254, 7.874, 1.489]], "O": [[7.692, 7.635, 6.864], [2.164, 8.719, 7.54], [3.77, 6.745, 4.103], [7.599, 4.653, 3.521], [9.248, 5.031, 5.937], [3.595, 4.651, 9.516], [4.575, 7.87, 8.827], [0.599, 0.943, 8.906], [3.759, 8.096, 1.537], [2.847, 5.372, 6.786], [5.916, 2.031, 3.875], [0.427, 6.686, 7.007], [6.821, 3.525, 6.119], [4.07, 2.28, 5.985], [6.894, 7.363, 9.407], [4.787, 4.598, 4.671], [8.392, 2.136, 1.92], [1.162, 8.601, 4.423], [2.92, 1.699, 3.399], [8.588, 5.502, 8.477], [1.005, 5.848, 4.435], [2.75, 2.407, 8.233], [5.686, 2.339, 8.203], [8.935, 2.442, 4.842], [0.153, 3.551, 2.724], [5.118, 5.41, 1.647], [6.474, 4.495, 9.682], [6.95, 10.043, 2.482], [5.644, 5.462, 7.331], [1.536, 0.852, 5.858], [1.81, 6.998, 9.779], [4.992, 7.573, 6.28], [4.768, 2.766, 1.16], [9.019, 9.722, 0.662], [4.586, 9.529, 4.003], [7.651, 0.089, 7.78], [8.92, 7.357, 3.484], [4.505, 10.158, 6.944], [2.825, 4.326, 2.634], [1.596, 3.541, 5.205], [8.232, 6.093, 1.224], [9.501, 9.933, 5.913], [10.037, 4.206, 0.045], [0.855, 7.241, 1.902], [9.966, 8.614, 8.757], [0.795, 4.084, 7.762], [8.25, 2.87, 8.265], [3.734, 0.394, 9.206], [6.241, 7.395, 3.11], [0.149, 0.657, 3.271], [6.745, 9.747, 5.23], [2.102, 2.041, 0.841], [6.833, 0.896, 10.246], [1.611, 9.674, 0.458]]}}, "run_times": ["melt and quench on the learned potential PET-MAD-S 1.6 (with VASP's single points, to correct its pressure), 6 runs (99 to 100 atoms): 6,442 to 6,664 s each on 4 vCPUs (AMD EPYC).", "r²SCAN+rVV10 relaxation in VASP, 6 runs (99 to 100 atoms): 223 to 460 s each on 16 vCPUs (AMD EPYC).", "r²SCAN response to a field in VASP, 4 runs (99 to 100 atoms): 722 to 886 s each on 16 vCPUs (AMD EPYC, Intel Xeon).", "r²SCAN+rVV10 force constants in VASP, 4 runs (99 to 100 atoms): 583 to 785 s each on 16 vCPUs (AMD EPYC).", "r²SCAN+rVV10 elastic constants in VASP, 6 runs (99 to 100 atoms): 568 to 972 s each on 16 vCPUs (AMD EPYC).", "HSE06 levels in VASP, 4 runs (99 to 100 atoms): 69 to 130 s each on 16 vCPUs (AMD EPYC, Intel Xeon).", "r²SCAN optical spectrum in VASP, 4 runs (99 to 100 atoms): 331 to 570 s each on 16 vCPUs (AMD EPYC, Intel Xeon)."]}